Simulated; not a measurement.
{"reaction": "[VO(H₂O)₅]²⁺ + C₆H₅O₇³⁻ ⇌ [VO(C₆H₅O₇)(H₂O)₂]⁻ + 3 H₂O", "what": "Binding of C₆H₅O₇³⁻, to give V(IV) with 1 × citrate, at a net charge of −1", "ligand": {"name": "citrate", "as_a_neutral_molecule": "C₆H₈O₇", "SMILES_without_its_movable_protons,_and_with_its_donors_numbered": "[O-:1]C(CC([O-:4])=[O:5])(CC([O-:6])=[O:7])C([O-:2])=[O:3]"}, "about": "An equilibrium in water at 25 °C and infinite dilution, of the sort that decides what wet etches, cleans and polishes dissolve and keep in solution. A complex here has one central atom, and is given in its lowest form found, with whatever number of bound waters that has. Ions and ligands are crossed to fill series, so many of these species would really precipitate, polymerise or react further, or form too slowly to be seen, and none of that is considered.", "series": ["Binding of C₆H₅O₇³⁻, to give M(IV) with 1 × citrate, at a net charge of −1", "Binding of L, with a charge of −3, to give V(IV) with 1 × L, at a net charge of −1", "Binding of C₆H₅O₇³⁻, to give V(IV) with n × citrate, at a net charge of +2 − 3n"], "method": {"solvent": "There are two models of the water, both inside a continuum. The fuller one gives each solute 12 explicit outer waters, beyond any that are bound to its centre. The other has no outer waters. The continuum has no hydrogen bonds, and hydrates small or highly charged ions too weakly, so without outer waters a reaction that neutralises charge is often too favourable by many powers of ten.", "structures": "The learned potential OrbMol-v2, with a cheap continuum and corrections from DFT, searched the number of bound waters, the donors, the protons' places, the shape and the conformation. The lowest forms were then relaxed in B3LYP-D4 by PySCF, in C-PCM water with SMD's radii, with def2-SVP on H to F, def2-TZVP on heavier atoms (less the main groups' f functions), and diffuse functions on N, chalcogens and halogens. They were ranked by their free energy in ωB97M-V, the main method, less 8 kJ/mol for each bound water, which is our estimate of its gain from outer waters. The lowest was given outer waters, as were any close second and any likely form with one or two more bound waters, which may last only among outer ones. The lowest of those was then taken, by that method and the potential's vibrations, or by DFT's own where those were in doubt. It's used in every method. The model with no outer waters uses the form from which that cluster was begun, which needn't be its own lowest. Except under its clusters, a species is described below as it is with no outer waters.", "outer_waters": "The learned potential searched about 250 arrangements of the outer waters on that form, and B3LYP-D4 relaxed the whole of the likeliest cluster in which the solute keeps its protons and ligands. Its vibrations are from one-sided differences of DFT's forces, less the potential's estimate of their anharmonic error. A solute X has the chemical potential of X(H₂O)₁₂, less that of (H₂O)₁₂ at a twelfth of the liquid's concentration. One minimum so stands for the liquid's many arrangements. Bound waters may come off as it relaxes, which leaves more than 12 outer ones, and those further ones are subtracted at water's own chemical potential. The solute's conformation isn't searched again among the waters, so it may keep an inner hydrogen bond that they would really open. A free ligand, or an ion with only water's ligands, usually has the mean of two or three independent searches. Any CCSD(T) value with outer waters is ωB97M-V's, plus what CCSD(T) changes in the reaction without them, in which each proton is for this counted as H₃O⁺ less H₂O. There is none if a species has another form among the waters.", "free_energies": "All methods share the terms for nuclear motion: a rigid rotor with B3LYP-D4's unscaled harmonic vibrations, from differences of its forces, with Grimme's free-rotor entropy for modes under about 100 cm⁻¹. Small imaginary wavenumbers, which waters' nearly free turns often give, count as real. The terms include the spin's multiplicity and the symmetry number, which for a complex and its clusters is that of its donors on the nearest ideal polyhedron, halved if it's chiral and its ligand isn't. A linear complex has the whole molecule's, if that is larger. Other forms, conformers and orbital degeneracy aren't counted. Solutes are at 1 mol/L, and water is the pure liquid.", "stand_ins": "So it searched again, with a closed-shell element standing in for the centre, for the forms and outer waters of [VO(C₆H₅O₇)(H₂O)₂]⁻. DFT relaxed both results with the real element, and the second was taken if it was clearly lower or a new form.", "energies": "Final energies are single points by PySCF, in the def2-TZVPD basis with density fitting, in SMD's continuum of water at 25 °C, with SMD18's radii for Br and I and at least 2 Å for each metal. Elements past Kr have def2's scalar-relativistic core potentials, and there is no other relativity, no spin–orbit coupling and no counterpoise correction. The second continuum is C-PCM, with 1.2 times the van der Waals radii (1.32 Å for H, and at least 2.4 Å for metals) and no surface tensions. The values in a vacuum are on the same structures. There most ions with two or more negative charges don't bind their last electrons, which only the basis holds in. Open shells are unrestricted. Several fillings of the centre's open shell were tried where its levels lie close.", "water": "With outer waters, a water molecule's chemical potential is the step from (H₂O)₁₂ to (H₂O)₁₃, by the means of about 16 searches of each. Without them, it's that of one molecule in the continuum, at 55.34 mol/L.", "properties": "Charges, spins and Wiberg's bond orders are of ωB97M-V's orbitals in SMD, in intrinsic atomic orbitals that are built on the free atoms' Hartree–Fock orbitals. The frontier levels are that calculation's too, where the lowest empty one is often a diffuse state, and the dipole is about the centre of mass.", "tests": "Of 464 species that were searched again with twice the starts, 13 came out over 14 kJ/mol lower with outer waters, which is 2.5 powers of ten in a constant, and 13 as much higher. The largest fall was 25 kJ/mol. Of 925 searches of outer waters on ions that had several, 1 ended over 25 kJ/mol above their middle one, or the lower of two. Such a stray is left out, but wouldn't be noticed in a complex with a ligand, which nearly always has only one. In 189 reactions with no outer waters, ωB97M-V/def2-QZVPPD was 2.9 kJ/mol from the main method on average (4.2% of their free energies' mean size). In 189 reactions with no outer waters, ωB97M-V by Psi4 was 0.9 kJ/mol from the main method on average (1.3% of their free energies' mean size).", "runs": "The runs below include those on rival forms, whose warnings needn't apply to the forms that are used."}, "doubts": ["Some of these results are doubtful; see the notes after them."], "results": [{"model": "with 12 outer waters", "equation": "[VO(H₂O)₅]²⁺ + C₆H₅O₇³⁻ ⇌ [VO(C₆H₅O₇)(H₂O)₂]⁻ + 3 H₂O", "known_error": "Against 553 binding constants that were measured, or follow from measured constants, ωB97M-V's values with 12 outer waters were 2.5 powers of ten off on average (50% of their mean size), with a mean error of +1.8. The other methods' average misses were: PBE0-D3(BJ) 3.3, r²SCAN-D4 2.9, CCSD(T) 2.5 (on 131). Between like-charged cases that differ only in the ion or the ligand, the 2741 changes were off by 67% of their measured mean size, and 92% of the 1754 of a power of ten or more had the right sign. Within one oxidation state, the 2708 changes were off by 67% of their measured mean size, and 92% of the 1736 of a power of ten or more had the right sign. The check of ωB97M-V, whose marks were 2 powers of ten, 50% and 85%, was missed. For the 80 with a ligand that we class, like this one, as binding by three or more donors, the mean error was +6.2, with a standard deviation of 4.0. For the 16 with this case's charges, the mean error was +4.6, with a standard deviation of 1.6. For the 6 with this ion, the mean error was +0.5, with a standard deviation of 1.4. For the 14 with this ligand, the mean error was +4.2, with a standard deviation of 1.5.", "scatter": "Independent searches of one solute's outer waters scatter by about 6 kJ/mol, which here is a standard deviation of about 1.3 in the value.", "log₁₀ K of binding": {"ωB97M-V": 12.4, "PBE0-D3(BJ)": 15.7, "r²SCAN-D4": 15.4}, "agreement": "The 3 methods agree in sign, and span 3.3, or 27% of ωB97M-V's value. They share the structures and the model of the water, whose errors aren't in that spread."}, {"model": "with no outer waters", "equation": "[VO(H₂O)₅]²⁺ + C₆H₅O₇³⁻ ⇌ [VO(C₆H₅O₇)(H₂O)₂]⁻ + 3 H₂O", "known_error": "Against 553 binding constants that were measured, or follow from measured constants, ωB97M-V's values with no outer waters were 9.3 powers of ten off on average (185% of their mean size), with a mean error of +9.3. The other methods' average misses were: PBE0-D3(BJ) 10.0, r²SCAN-D4 10.1, LC-ωPBE-D3(BJ) 10.4, CCSD(T) 9.1 (on 188). Between like-charged cases that differ only in the ion or the ligand, the 2741 changes were off by 121% of their measured mean size, and 93% of the 1754 of a power of ten or more had the right sign. Within one oxidation state, the 2708 changes were off by 120% of their measured mean size, and 93% of the 1736 of a power of ten or more had the right sign. The check of ωB97M-V, whose marks were 2 powers of ten, 50% and 85%, was missed. For the 80 with a ligand that we class, like this one, as binding by three or more donors, the mean error was +16.8, with a standard deviation of 9.9. For the 16 with this case's charges, the mean error was +13.9, with a standard deviation of 3.7. For the 6 with this ion, the mean error was +13.8, with a standard deviation of 3.5. For the 14 with this ligand, the mean error was +14.1, with a standard deviation of 5.5.", "log₁₀ K of binding": {"ωB97M-V": 30.2, "PBE0-D3(BJ)": 32.1, "r²SCAN-D4": 32.2, "LC-ωPBE-D3(BJ)": 31.3}, "agreement": "The 4 methods agree in sign, and span 2.0, or 7% of ωB97M-V's value. They share the structures and the model of the water, whose errors aren't in that spread.", "in_another_continuum": {"ωB97M-V in C-PCM": 45.0}}], "free_energy's_parts_kJ_per_mol": {"ωB97M-V energy in a vacuum": -2350.3, "ωB97M-V SMD solvation": 2211.4, "B3LYP-D4 nuclear motion, with spin and symmetry": -33.5, "total with no outer waters": -172.3, "ωB97M-V change to the model with outer waters": 101.4, "total with 12 outer waters": -70.9}, "species": [{"species": "[VO(H₂O)₅]²⁺", "spin": "doublet", "spins_tried": ["doublet"], "ωB97M-V_⟨S²⟩": 0.769, "coordination_number": 6, "shape": "octahedral", "opposite_each_other": ["H₂O and H₂O", "H₂O and H₂O", "H₂O and O"], "bonds_to_the_centre": [{"donor": "O", "B3LYP-D4_lengths_Å": [1.573], "ωB97M-V_bond_orders": [2.19]}, {"donor": "H₂O", "B3LYP-D4_lengths_Å": [2.045, 2.05, 2.056, 2.06, 2.234], "ωB97M-V_bond_orders": [0.35, 0.34, 0.34, 0.34, 0.18]}], "ωB97M-V_charges_e": {"V": 1.46, "H₂O, on average": 0.19, "O": -0.43}, "ωB97M-V_spin_on_the_centre": 1.16, "most_positive_proton": {"on": "O", "ωB97M-V_charge_e": 0.454, "B3LYP-D4_bond_length_Å": 0.973}, "ωB97M-V_levels_eV": {"highest filled": -10.952, "lowest empty": -0.241}, "ωB97M-V_dipole_D": 12.25, "ωB97M-V_SMD_solvation_energy_kJ_per_mol": -1002.0, "B3LYP-D4_zero_point_energy_kJ_per_mol": 335.9, "symmetry_number": 4, "searched": {"relaxations by the learned potential": 396, "constitutions ranked by DFT": 13, "forms that DFT began to relax": 12}, "other_forms": [{"form": "[VO(H₂O)₄]²⁺", "spin": "doublet", "shape": "square pyramidal", "donors": {"H₂O": 4, "O": 1}, "free_energy_above_it_with_no_outer_waters_kJ_per_mol": {"ωB97M-V": 27.4, "PBE0-D3(BJ)": 23.2, "r²SCAN-D4": 28.2, "LC-ωPBE-D3(BJ)": 22.7}}], "its_clusters_with_outer_waters": [{"hydrogen_bonds_given_to_the_outer_waters": 10, "hydrogen_bonds_taken_from_them": 0, "ωB97M-V_charge_on_them_e": 0.78, "B3LYP-D4_bonds_to_the_centre_Å": {"O": [1.588], "H₂O": [2.02, 2.03, 2.058, 2.071, 2.228]}, "ωB97M-V_chemical_potential_less_that_with_no_outer_waters_kJ_per_mol": -55.7}, {"hydrogen_bonds_given_to_the_outer_waters": 9, "hydrogen_bonds_taken_from_them": 1, "ωB97M-V_charge_on_them_e": 0.7, "B3LYP-D4_bonds_to_the_centre_Å": {"O": [1.583], "H₂O": [2.028, 2.031, 2.039, 2.042, 2.388]}, "ωB97M-V_chemical_potential_less_that_with_no_outer_waters_kJ_per_mol": -37.8}, {"hydrogen_bonds_given_to_the_outer_waters": 10, "hydrogen_bonds_taken_from_them": 2, "ωB97M-V_charge_on_them_e": 0.74, "B3LYP-D4_bonds_to_the_centre_Å": {"O": [1.584], "H₂O": [2.012, 2.02, 2.05, 2.074, 2.325]}, "ωB97M-V_chemical_potential_less_that_with_no_outer_waters_kJ_per_mol": -48.5}]}, {"species": "C₆H₅O₇³⁻", "spin": "singlet", "the_ligands'_movable_protons_are_on": {"alcohol O": 1}, "most_positive_proton": {"on": "O", "ωB97M-V_charge_e": 0.385, "B3LYP-D4_bond_length_Å": 0.98}, "ωB97M-V_most_negative_donor's_charge_e": -0.79, "ωB97M-V_levels_eV": {"highest filled": -9.117, "lowest empty": 1.081}, "ωB97M-V_dipole_D": 4.81, "ωB97M-V_SMD_solvation_energy_kJ_per_mol": -1658.4, "B3LYP-D4_zero_point_energy_kJ_per_mol": 300.8, "symmetry_number": 1, "searched": {"relaxations by the learned potential": 264, "constitutions ranked by DFT": 3, "forms that DFT began to relax": 4}, "its_clusters_with_outer_waters": [{"hydrogen_bonds_given_to_the_outer_waters": 0, "hydrogen_bonds_taken_from_them": 10, "ωB97M-V_charge_on_them_e": -0.82, "ωB97M-V_chemical_potential_less_that_with_no_outer_waters_kJ_per_mol": -39.9}, {"hydrogen_bonds_given_to_the_outer_waters": 0, "hydrogen_bonds_taken_from_them": 12, "ωB97M-V_charge_on_them_e": -0.9, "ωB97M-V_chemical_potential_less_that_with_no_outer_waters_kJ_per_mol": -43.4}, {"hydrogen_bonds_given_to_the_outer_waters": 0, "hydrogen_bonds_taken_from_them": 12, "ωB97M-V_charge_on_them_e": -0.86, "ωB97M-V_chemical_potential_less_that_with_no_outer_waters_kJ_per_mol": -43.7}]}, {"species": "[VO(C₆H₅O₇)(H₂O)₂]⁻", "spin": "doublet", "spins_tried": ["doublet"], "ωB97M-V_⟨S²⟩": 0.764, "coordination_number": 6, "shape": "distorted octahedral", "opposite_each_other": ["H₂O and alcohol O of C₆H₅O₇", "H₂O and carboxyl O (like atom 2) of C₆H₅O₇", "O and carboxyl O (like atom 4) of C₆H₅O₇"], "bonds_to_the_centre": [{"donor": "alcohol O of C₆H₅O₇", "B3LYP-D4_lengths_Å": [1.916], "ωB97M-V_bond_orders": [0.57]}, {"donor": "carboxyl O (like atom 2) of C₆H₅O₇", "B3LYP-D4_lengths_Å": [1.985], "ωB97M-V_bond_orders": [0.45]}, {"donor": "carboxyl O (like atom 4) of C₆H₅O₇", "B3LYP-D4_lengths_Å": [2.166], "ωB97M-V_bond_orders": [0.23]}, {"donor": "O", "B3LYP-D4_lengths_Å": [1.607], "ωB97M-V_bond_orders": [1.98]}, {"donor": "H₂O", "B3LYP-D4_lengths_Å": [2.128, 2.129], "ωB97M-V_bond_orders": [0.27, 0.27]}], "ωB97M-V_charges_e": {"V": 1.41, "C₆H₅O₇": -2.13, "O": -0.6, "H₂O, on average": 0.16}, "ωB97M-V_spin_on_the_centre": 1.1, "the_ligands'_movable_protons_are_on": {"carboxyl O (like atom 4)": 1}, "most_positive_proton": {"on": "O", "ωB97M-V_charge_e": 0.44, "B3LYP-D4_bond_length_Å": 0.971}, "ωB97M-V_levels_eV": {"highest filled": -9.21, "lowest empty": 0.549}, "ωB97M-V_dipole_D": 16.89, "ωB97M-V_SMD_solvation_energy_kJ_per_mol": -356.6, "B3LYP-D4_zero_point_energy_kJ_per_mol": 450.1, "symmetry_number": 0.5, "searched": {"relaxations by the learned potential": 560, "constitutions ranked by DFT": 64, "forms that DFT began to relax": 18}, "B3LYP-D4_harmonic_wavenumbers_cm⁻¹": "50 57 71 84 102 107 126 132 148 152 170 190 209 219 227 255 278 288 314 328 332 373 385 407 441 472 499 525 548 570 584 619 622 636 683 720 743 824 858 901 904 940 952 981 986 1066 1092 1163 1199 1263 1294 1315 1338 1365 1385 1397 1413 1482 1552 1565 1601 1673 1743 2860 3054 3058 3118 3155 3727 3736 3810 3813", "B3LYP-D4_atoms_Å": "V 0.000 0.000 0.000; O 1.069 -1.309 0.901; C 2.459 -1.034 0.793; C 2.885 -0.050 1.896; C 2.101 1.262 1.984; O 1.004 1.382 1.331; O 2.555 2.160 2.719; C 3.251 -2.346 0.934; C 2.804 -3.464 0.011; O 1.505 -3.522 -0.252; O 3.569 -4.300 -0.445; C 2.703 -0.377 -0.592; O 1.639 0.153 -1.109; O 3.817 -0.345 -1.116; H 3.954 0.190 1.804; H 2.756 -0.557 2.867; H 3.108 -2.720 1.962; H 4.324 -2.174 0.789; O -1.028 -0.792 -0.947; O -1.349 0.048 1.646; O -0.644 1.919 -0.655; H 1.065 -2.714 0.182; H -2.278 0.228 1.428; H -1.091 0.720 2.299; H -0.368 2.603 -0.021; H -1.601 2.033 -0.782", "its_clusters_with_outer_waters": [{"hydrogen_bonds_given_to_the_outer_waters": 4, "hydrogen_bonds_taken_from_them": 8, "ωB97M-V_charge_on_them_e": -0.11, "B3LYP-D4_bonds_to_the_centre_Å": {"alcohol O of C₆H₅O₇": [1.921], "carboxyl O (like atom 2) of C₆H₅O₇": [1.989], "carboxyl O (like atom 4) of C₆H₅O₇": [2.162], "O": [1.626], "H₂O": [2.075, 2.106]}, "ωB97M-V_chemical_potential_less_that_with_no_outer_waters_kJ_per_mol": -15.3}], "the_first_cluster's_B3LYP-D4_atoms_Å": "V 0.000 0.000 0.000; O 1.166 -1.321 0.766; C 2.540 -1.013 0.576; C 3.025 -0.099 1.713; C 2.183 1.149 1.939; O 1.153 1.354 1.229; O 2.541 1.946 2.847; C 3.359 -2.316 0.570; C 2.913 -3.347 -0.446; O 1.606 -3.396 -0.699; O 3.673 -4.127 -0.994; C 2.669 -0.273 -0.785; O 1.550 0.202 -1.231; O 3.752 -0.149 -1.356; H 4.067 0.211 1.544; H 3.015 -0.675 2.652; H 3.252 -2.789 1.561; H 4.424 -2.109 0.415; O -1.034 -0.858 -0.917; O -1.174 0.094 1.708; O -0.759 1.881 -0.566; H 1.146 -2.665 -0.182; H -1.943 -0.534 1.819; H -1.494 1.016 1.887; H -1.058 2.387 0.229; H -1.566 1.754 -1.129; O 0.075 -4.207 -2.990; H 0.687 -4.029 -2.250; H -0.216 -3.308 -3.275; O 0.433 3.556 3.520; H 1.216 2.991 3.286; H 0.247 3.354 4.450; O -2.146 -5.160 -1.723; H -1.969 -6.067 -1.430; H -1.331 -4.884 -2.219; O -1.507 -2.602 4.305; H -0.897 -2.972 3.618; H -2.242 -2.260 3.761; O 0.096 -0.267 4.274; H -0.164 -0.043 3.360; H -0.439 -1.071 4.449; O -2.854 1.034 -2.071; H -2.529 0.155 -1.796; H -3.714 1.129 -1.633; O 0.066 -3.436 2.220; H 0.570 -2.652 1.913; H -0.630 -3.519 1.529; O -0.716 -1.622 -3.579; H -1.593 -1.569 -3.988; H -0.850 -1.308 -2.658; O -1.906 -3.272 0.246; H -1.576 -2.505 -0.267; H -2.055 -3.991 -0.417; O -3.112 -1.695 2.088; H -2.867 -2.372 1.410; H -4.022 -1.431 1.888; O -1.577 2.743 1.898; H -2.389 3.226 2.109; H -0.873 3.079 2.518; O 4.765 1.448 4.364; H 4.833 2.211 4.957; H 3.962 1.628 3.815"}], "notes_on_the_results": {"doubts": ["[VO(H₂O)₅]²⁺: In a cluster with outer waters: It has an imaginary wavenumber of 115i cm⁻¹, which was counted as real, so it may not be a minimum."]}, "run_times": ["a search by a learned potential (OrbMol-v2, with a cheap continuum), with single points by B3LYP-D4 in C-PCM water in PySCF, 3 runs (3 to 20 atoms): 18 to 168 s each on 8 vCPUs (AMD EPYC, Intel Xeon).", "relaxation of the likeliest forms by B3LYP-D4 in C-PCM water, in PySCF, 4 runs (17 to 18 atoms): 170 to 589 s each on 8 vCPUs (AMD EPYC).", "a search by a learned potential (OrbMol-v2, with a cheap continuum), with single points and forces by B3LYP-D4 in C-PCM water in PySCF (17 atoms): 227 s on 8 vCPUs (AMD EPYC).", "relaxation of the likeliest forms by B3LYP-D4 in C-PCM water, in PySCF (3 atoms): 17 s on 4 vCPUs (AMD EPYC).", "vibrations by B3LYP-D4 in C-PCM water, in PySCF (3 atoms): 5 s on 4 vCPUs (AMD EPYC).", "def2-TZVPD single points in PySCF, in four functionals in SMD water, and in ωB97M-V also in C-PCM and a vacuum, 10 runs (3 to 18 atoms): 11 to 808 s each on 4 vCPUs (AMD EPYC).", "vibrations by B3LYP-D4 in C-PCM water, in PySCF, 4 runs (14 to 18 atoms): 173 to 277 s each on 16 vCPUs (AMD EPYC, Intel Xeon).", "a search of outer waters by a learned potential (OrbMol-v2, with a cheap continuum), 7 runs (53 to 62 atoms): 803 to 1,425 s each on 32 vCPUs (AMD EPYC, Intel Xeon).", "relaxation with outer waters by B3LYP-D4 in C-PCM water, in PySCF, 6 runs (53 to 54 atoms): 632 to 2,000 s each on 16 vCPUs (AMD EPYC, Intel Xeon).", "vibrations with outer waters by B3LYP-D4 in C-PCM water, in PySCF, 21 runs (53 to 62 atoms): 1,454 to 3,519 s each on 32 vCPUs (AMD EPYC, Intel Xeon).", "def2-TZVPD single points in PySCF, in three functionals in SMD water, 3 runs (53 atoms): 1,450 to 1,956 s each on 16 vCPUs (AMD EPYC, Intel Xeon).", "a search by a learned potential (OrbMol-v2, with a cheap continuum), with single points by B3LYP-D4 in C-PCM water in PySCF (18 atoms): 146 s on 16 vCPUs (Intel Xeon).", "def2-TZVPD single points in PySCF, in three functionals in SMD water, 4 runs (54 to 62 atoms): 712 to 2,830 s each on 32 vCPUs (AMD EPYC).", "a search by a learned potential (OrbMol-v2, with a cheap continuum), with single points and forces by B3LYP-D4 in C-PCM water in PySCF (32 atoms): 2,802 s on 16 vCPUs (AMD EPYC).", "relaxation of the likeliest forms by B3LYP-D4 in C-PCM water, in PySCF, 2 runs (29 atoms): 2,635 to 2,898 s each on 16 vCPUs (Intel Xeon).", "a search by a learned potential (OrbMol-v2, with a cheap continuum and a closed-shell stand-in for the centre), with single points and forces by B3LYP-D4 in C-PCM water in PySCF (32 atoms): 4,643 s on 16 vCPUs (Intel Xeon).", "def2-TZVPD single points in PySCF, in four functionals in SMD water, and in ωB97M-V also in C-PCM and a vacuum, 8 runs (26 to 29 atoms): 1,351 to 2,357 s each on 8 vCPUs (AMD EPYC, Intel Xeon).", "vibrations by B3LYP-D4 in C-PCM water, in PySCF (26 atoms): 1,160 s on 32 vCPUs (Intel Xeon).", "relaxation with outer waters by B3LYP-D4 in C-PCM water, in PySCF, 2 runs (62 atoms): 1,972 to 2,508 s each on 32 vCPUs (AMD EPYC).", "a search of outer waters by a learned potential (OrbMol-v2, with a cheap continuum), with a closed-shell stand-in for the centre (62 atoms): 2,401 s on 32 vCPUs (AMD EPYC)."]}